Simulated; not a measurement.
{"material": "Si₀.₉₆₈₇₅Sn₀.₀₃₁₂₅/Si₀.₀₆₂₅Ge₀.₉₃₇₅ on Si₀.₂₅Ge₀.₇₅(001)", "family": "junctions of silicon, germanium and tin", "design": {"substrate": "Si0.25Ge0.75", "face": "001", "first": "Si0.96875Sn0.03125", "second": "Si0.0625Ge0.9375"}, "junction": "Si₀.₉₆₈₇₅Sn₀.₀₃₁₂₅/Si₀.₀₆₂₅Ge₀.₉₃₇₅ on Si₀.₂₅Ge₀.₇₅(001)", "substrate": "Si0.25Ge0.75", "face": "001", "method": "VASP. Each layer is strained to the substrate's lattice and relaxed in r²SCAN+rVV10. Its band edges are HSE06's, plus the shift that spin–orbit coupling gives the valence edge in r²SCAN. A superlattice of the two, relaxed in r²SCAN, lines them up. An alloy's conduction edge is the centre of its lowest unfolded valley. Its valence edge comes from the centre of its cell's three top levels, split again by the standard three-band formula, with its parents' calculated splitting under this strain and the cell's own strength of spin–orbit coupling.", "check_against_measurements": {"summary": "Against 19 measured junctions on (001), the barrier for holes missed by 0.10 eV on average, which passed narrowly. Most were measured by only one laboratory each, 17 have pure silicon as one side, and only three differ in tin, by up to 10%. The four barriers for electrons all join silicon to alloys with at most 35% germanium, so those in germanium-rich or tin alloys are unchecked, as are junctions of germanium with its tin alloys, the (110) face and the gaps.", "properties": {"barrier for holes": {"bar": "met", "least_change_taken_as_resolved": "0.2 eV"}, "barrier for electrons": {"bar": "missed, with only four measured junctions against the six needed, though those were 0.05 eV off on average", "least_change_taken_as_resolved": "0.2 eV"}}}, "limits": "The atoms are at rest and the interfaces abrupt. Each layer is taken as coherent and uniform, whether or not it could be grown so. This method's gaps are mostly too small, by up to about 0.3 eV in cubic III–V compounds, 0.5 in cubic II–VI ones and 0.9 in ZnO, so it can close a narrow gap that is really open. Against the centre of the top levels in cells of 256 atoms, in r²SCAN without spin–orbit coupling, an alloy's valence edge was mostly within 0.04 eV, but up to 0.12 too low in alloys of very unlike anions, whose highest, partly localised level lay up to 0.18 above it. The small cell also mixes the valleys, so the conduction edge can lie 0.3 eV above the cell's lowest level, and is then uncertain by about 0.1.", "definition": "A barrier is the step in energy that a carrier meets in passing from the first layer into the second, as the mean of the superlattice's two interfaces. For electrons it is the second layer's conduction edge less the first's, and for holes the first layer's valence edge less the second's.", "barriers_eV": {"HSE06": {"electrons": 0.671, "holes": -0.464}, "HSE06 with spin–orbit coupling": {"electrons": 0.671, "holes": -0.551}}, "alignment_as_calculated": "of type II, with electrons in the first layer and holes in the second, whose edges lie 0.11 eV apart (within the method's error of touching)", "first_layer": {"material": "Si0.96875Sn0.03125", "cell": "one special quasirandom structure of 32 atoms", "unstrained_a_by_Vegards_law_A": 5.466, "mean_strain_in_plane_percent": 2.38, "strain_along_growth_axis_percent": -1.86, "mean_tensile_stress_in_plane_GPa": 4.0, "mean_bond_lengths_A": {"Si–Si": 2.381, "Si–Sn": 2.54}, "band_gap_eV": {"HSE06": 0.663, "HSE06 with spin–orbit coupling": 0.659}, "HSE06_valleys_above_conduction_edge_eV": {"Δ": [0.4, 0.4, 0.0], "X": [0.5, 0.5, 0.17], "L": [1.05, 1.05, 1.05, 1.05], "Γ": [2.2]}, "splitting_of_top_two_valence_bands_from_its_parents_under_this_strain_eV": 0.276, "small_cells_own_highest_level_above_the_valence_edge_eV": -0.027, "structure_before_relaxing": {"cell_A": [[7.914, 0.0, 0.0], [0.0, 7.914, 0.0], [0.0, 0.0, 10.693]], "symbols": ["Si", "Si", "Si", "Si", "Si", "Si", "Si", "Si", "Si", "Si", "Si", "Si", "Si", "Si", "Si", "Si", "Si", "Si", "Si", "Si", "Si", "Si", "Si", "Si", "Si", "Si", "Si", "Si", "Si", "Sn", "Si", "Si"], "positions_A": [[0.0, 0.0, 0.668], [1.978, 0.0, 2.005], [1.978, 1.978, 3.342], [0.0, 1.978, 4.678], [0.0, 0.0, 6.015], [1.978, 0.0, 7.352], [1.978, 1.978, 8.688], [0.0, 1.978, 10.025], [0.0, 3.957, 0.668], [1.978, 3.957, 2.005], [1.978, 5.935, 3.342], [0.0, 5.935, 4.678], [0.0, 3.957, 6.015], [1.978, 3.957, 7.352], [1.978, 5.935, 8.688], [0.0, 5.935, 10.025], [3.957, 0.0, 0.668], [5.935, 0.0, 2.005], [5.935, 1.978, 3.342], [3.957, 1.978, 4.678], [3.957, 0.0, 6.015], [5.935, 0.0, 7.352], [5.935, 1.978, 8.688], [3.957, 1.978, 10.025], [3.957, 3.957, 0.668], [5.935, 3.957, 2.005], [5.935, 5.935, 3.342], [3.957, 5.935, 4.678], [3.957, 3.957, 6.015], [5.935, 3.957, 7.352], [5.935, 5.935, 8.688], [3.957, 5.935, 10.025]]}, "structure_after_relaxing": {"cell_A": [[7.914, 0.0, 0.0], [0.0, 7.914, 0.0], [0.0, 0.0, 10.729]], "symbols": ["Si", "Si", "Si", "Si", "Si", "Si", "Si", "Si", "Si", "Si", "Si", "Si", "Si", "Si", "Si", "Si", "Si", "Si", "Si", "Si", "Si", "Si", "Si", "Si", "Si", "Si", "Si", "Si", "Si", "Sn", "Si", "Si"], "positions_A": [[0.019, -0.0, 0.699], [1.978, 0.0, 2.012], [1.978, 1.959, 3.324], [0.02, 1.962, 4.666], [0.004, -0.0, 6.036], [1.978, -0.0, 7.376], [1.978, 1.975, 8.716], [0.016, 1.958, 10.086], [-0.001, 3.957, 0.67], [1.978, 3.957, 2.007], [1.978, 5.955, 3.324], [0.02, 5.952, 4.666], [0.116, 3.957, 5.94], [1.978, 3.957, 7.372], [1.978, 5.939, 8.716], [0.016, 5.956, 10.086], [3.938, -0.0, 0.699], [5.935, -0.0, 2.016], [5.935, 1.98, 3.353], [3.937, 1.962, 4.666], [3.953, 0.0, 6.036], [5.935, 0.0, 7.381], [5.935, 1.862, 8.813], [3.94, 1.958, 10.086], [3.958, 3.957, 0.67], [5.935, 3.957, 2.012], [5.935, 5.934, 3.353], [3.937, 5.952, 4.666], [3.841, 3.957, 5.94], [5.935, 3.957, 7.376], [5.935, 6.051, 8.813], [3.94, 5.956, 10.086]]}}, "second_layer": {"material": "Si0.0625Ge0.9375", "cell": "one special quasirandom structure of 32 atoms", "unstrained_a_by_Vegards_law_A": 5.637, "mean_strain_in_plane_percent": -0.73, "strain_along_growth_axis_percent": 0.51, "mean_tensile_stress_in_plane_GPa": -1.1, "mean_bond_lengths_A": {"Ge–Ge": 2.438, "Si–Ge": 2.4}, "band_gap_eV": {"HSE06": 0.87, "HSE06 with spin–orbit coupling": 0.778}, "HSE06_valleys_above_conduction_edge_eV": {"L": [0.0, 0.0, 0.0, 0.0], "Δ": [0.09, 0.08, 0.19], "X": [0.27, 0.25, 0.33], "Γ": [0.27]}, "splitting_of_top_two_valence_bands_from_its_parents_under_this_strain_eV": 0.063, "small_cells_own_highest_level_above_the_valence_edge_eV": -0.002, "structure_before_relaxing": {"cell_A": [[7.914, 0.0, 0.0], [0.0, 7.914, 0.0], [0.0, 0.0, 11.352]], "symbols": ["Ge", "Si", "Ge", "Ge", "Ge", "Ge", "Ge", "Ge", "Ge", "Ge", "Ge", "Ge", "Ge", "Ge", "Ge", "Ge", "Ge", "Ge", "Ge", "Ge", "Ge", "Ge", "Ge", "Si", "Ge", "Ge", "Ge", "Ge", "Ge", "Ge", "Ge", "Ge"], "positions_A": [[0.0, 0.0, 0.709], [1.978, 0.0, 2.128], [1.978, 1.978, 3.547], [0.0, 1.978, 4.966], [0.0, 0.0, 6.385], [1.978, 0.0, 7.804], [1.978, 1.978, 9.223], [0.0, 1.978, 10.642], [0.0, 3.957, 0.709], [1.978, 3.957, 2.128], [1.978, 5.935, 3.547], [0.0, 5.935, 4.966], [0.0, 3.957, 6.385], [1.978, 3.957, 7.804], [1.978, 5.935, 9.223], [0.0, 5.935, 10.642], [3.957, 0.0, 0.709], [5.935, 0.0, 2.128], [5.935, 1.978, 3.547], [3.957, 1.978, 4.966], [3.957, 0.0, 6.385], [5.935, 0.0, 7.804], [5.935, 1.978, 9.223], [3.957, 1.978, 10.642], [3.957, 3.957, 0.709], [5.935, 3.957, 2.128], [5.935, 5.935, 3.547], [3.957, 5.935, 4.966], [3.957, 3.957, 6.385], [5.935, 3.957, 7.804], [5.935, 5.935, 9.223], [3.957, 5.935, 10.642]]}, "structure_after_relaxing": {"cell_A": [[7.914, 0.0, 0.0], [0.0, 7.914, 0.0], [0.0, 0.0, 11.331]], "symbols": ["Ge", "Si", "Ge", "Ge", "Ge", "Ge", "Ge", "Ge", "Ge", "Ge", "Ge", "Ge", "Ge", "Ge", "Ge", "Ge", "Ge", "Ge", "Ge", "Ge", "Ge", "Ge", "Ge", "Si", "Ge", "Ge", "Ge", "Ge", "Ge", "Ge", "Ge", "Ge"], "positions_A": [[0.027, 0.0, 0.732], [1.983, 0.004, 2.118], [1.979, 1.951, 3.517], [0.005, 1.974, 4.951], [0.0, 0.005, 6.38], [1.983, 0.005, 7.796], [2.006, 1.978, 9.23], [0.004, 1.974, 10.629], [0.0, 3.957, 0.708], [1.983, 3.953, 2.118], [1.983, 5.963, 3.511], [0.005, 5.94, 4.951], [0.005, 3.952, 6.374], [1.983, 3.952, 7.797], [1.979, 5.936, 9.206], [0.004, 5.94, 10.629], [3.93, 0.027, 0.708], [5.931, 0.004, 2.119], [5.935, 1.978, 3.541], [3.952, 1.974, 4.951], [3.957, 0.0, 6.374], [5.931, 0.005, 7.796], [5.908, 1.974, 9.236], [3.953, 1.974, 10.63], [3.956, 3.93, 0.685], [5.93, 3.953, 2.119], [5.931, 5.936, 3.536], [3.952, 5.94, 4.951], [3.952, 3.957, 6.368], [5.931, 3.952, 7.796], [5.935, 5.94, 9.211], [3.953, 5.94, 10.629]]}}, "superlattice_before_relaxing": {"cell_A": [[7.914, 0.0, 0.0], [0.0, 7.914, 0.0], [0.0, 0.0, 33.09]], "symbols": ["Si", "Si", "Si", "Si", "Si", "Si", "Si", "Si", "Si", "Si", "Si", "Si", "Si", "Si", "Si", "Si", "Si", "Si", "Si", "Si", "Si", "Si", "Si", "Si", "Si", "Si", "Si", "Si", "Si", "Sn", "Si", "Si", "Si", "Si", "Si", "Si", "Si", "Si", "Si", "Si", "Si", "Si", "Si", "Si", "Si", "Si", "Si", "Si", "Ge", "Si", "Ge", "Ge", "Ge", "Ge", "Ge", "Ge", "Ge", "Ge", "Ge", "Ge", "Ge", "Ge", "Ge", "Ge", "Ge", "Ge", "Ge", "Ge", "Ge", "Ge", "Ge", "Si", "Ge", "Ge", "Ge", "Ge", "Ge", "Ge", "Ge", "Ge", "Ge", "Si", "Ge", "Ge", "Ge", "Ge", "Ge", "Ge", "Ge", "Ge", "Ge", "Ge", "Ge", "Ge", "Ge", "Ge"], "positions_A": [[0.019, 0.0, 0.699], [1.978, 0.0, 2.012], [1.978, 1.959, 3.324], [0.02, 1.962, 4.666], [0.004, 0.0, 6.036], [1.978, 0.0, 7.376], [1.978, 1.975, 8.716], [0.016, 1.958, 10.086], [7.913, 3.957, 0.67], [1.978, 3.957, 2.007], [1.978, 5.955, 3.324], [0.02, 5.952, 4.666], [0.116, 3.957, 5.94], [1.978, 3.957, 7.372], [1.978, 5.939, 8.716], [0.016, 5.956, 10.086], [3.938, 0.0, 0.699], [5.935, 0.0, 2.016], [5.935, 1.98, 3.353], [3.937, 1.962, 4.666], [3.953, 0.0, 6.036], [5.935, 0.0, 7.381], [5.935, 1.862, 8.813], [3.94, 1.958, 10.086], [3.958, 3.957, 0.67], [5.935, 3.957, 2.012], [5.935, 5.934, 3.353], [3.937, 5.952, 4.666], [3.841, 3.957, 5.94], [5.935, 3.957, 7.376], [5.935, 6.051, 8.813], [3.94, 5.956, 10.086], [0.019, 0.0, 11.428], [1.978, 0.0, 12.741], [1.978, 1.959, 14.053], [0.02, 1.962, 15.395], [7.913, 3.957, 11.399], [1.978, 3.957, 12.736], [1.978, 5.955, 14.053], [0.02, 5.952, 15.395], [3.938, 0.0, 11.428], [5.935, 0.0, 12.745], [5.935, 1.98, 14.082], [3.937, 1.962, 15.395], [3.958, 3.957, 11.399], [5.935, 3.957, 12.741], [5.935, 5.934, 14.082], [3.937, 5.952, 15.395], [0.027, 0.0, 16.825], [1.983, 0.004, 18.211], [1.979, 1.951, 19.611], [0.005, 1.974, 21.044], [0.0, 0.005, 22.473], [1.983, 0.005, 23.89], [2.006, 1.978, 25.324], [0.004, 1.974, 26.723], [0.0, 3.957, 16.802], [1.983, 3.953, 18.212], [1.983, 5.963, 19.605], [0.005, 5.94, 21.045], [0.005, 3.952, 22.467], [1.983, 3.952, 23.89], [1.979, 5.936, 25.299], [0.004, 5.94, 26.722], [3.93, 0.027, 16.802], [5.931, 0.004, 18.212], [5.935, 1.978, 19.635], [3.952, 1.974, 21.044], [3.957, 0.0, 22.467], [5.931, 0.005, 23.89], [5.908, 1.974, 25.33], [3.953, 1.974, 26.724], [3.956, 3.93, 16.778], [5.93, 3.953, 18.212], [5.931, 5.936, 19.63], [3.952, 5.94, 21.045], [3.952, 3.957, 22.461], [5.931, 3.952, 23.89], [5.935, 5.94, 25.305], [3.953, 5.94, 26.722], [0.027, 0.0, 28.156], [1.983, 0.004, 29.542], [1.979, 1.951, 30.942], [0.005, 1.974, 32.375], [0.0, 3.957, 28.133], [1.983, 3.953, 29.543], [1.983, 5.963, 30.936], [0.005, 5.94, 32.376], [3.93, 0.027, 28.133], [5.931, 0.004, 29.543], [5.935, 1.978, 30.966], [3.952, 1.974, 32.376], [3.956, 3.93, 28.109], [5.93, 3.953, 29.543], [5.931, 5.936, 30.961], [3.952, 5.94, 32.376]]}, "superlattice_after_relaxing": {"cell_A": [[7.914, 0.0, 0.0], [0.0, 7.914, 0.0], [0.0, 0.0, 33.09]], "symbols": ["Si", "Si", "Si", "Si", "Si", "Si", "Si", "Si", "Si", "Si", "Si", "Si", "Si", "Si", "Si", "Si", "Si", "Si", "Si", "Si", "Si", "Si", "Si", "Si", "Si", "Si", "Si", "Si", "Si", "Sn", "Si", "Si", "Si", "Si", "Si", "Si", "Si", "Si", "Si", "Si", "Si", "Si", "Si", "Si", "Si", "Si", "Si", "Si", "Ge", "Si", "Ge", "Ge", "Ge", "Ge", "Ge", "Ge", "Ge", "Ge", "Ge", "Ge", "Ge", "Ge", "Ge", "Ge", "Ge", "Ge", "Ge", "Ge", "Ge", "Ge", "Ge", "Si", "Ge", "Ge", "Ge", "Ge", "Ge", "Ge", "Ge", "Ge", "Ge", "Si", "Ge", "Ge", "Ge", "Ge", "Ge", "Ge", "Ge", "Ge", "Ge", "Ge", "Ge", "Ge", "Ge", "Ge"], "positions_A": [[-0.012, -0.004, 0.68], [1.977, -0.001, 1.97], [1.977, 1.948, 3.315], [0.023, 1.958, 4.666], [0.004, 0.0, 6.04], [1.979, 0.0, 7.378], [1.979, 1.975, 8.716], [0.021, 1.956, 10.09], [7.919, 3.96, 0.69], [1.977, 3.958, 2.023], [1.978, 5.966, 3.317], [0.023, 5.956, 4.667], [0.119, 3.957, 5.938], [1.979, 3.957, 7.371], [1.979, 5.939, 8.716], [0.021, 5.958, 10.089], [3.968, -0.001, 0.686], [5.937, -0.002, 2.026], [5.937, 1.98, 3.358], [3.934, 1.958, 4.664], [3.953, 0.0, 6.039], [5.935, 0.0, 7.384], [5.935, 1.859, 8.819], [3.936, 1.956, 10.09], [3.952, 3.957, 0.696], [5.937, 3.958, 2.019], [5.936, 5.934, 3.361], [3.934, 5.956, 4.666], [3.838, 3.956, 5.936], [5.935, 3.957, 7.378], [5.935, 6.055, 8.818], [3.937, 5.958, 10.09], [0.031, -0.0, 11.439], [1.979, 0.0, 12.785], [1.979, 1.99, 14.079], [0.001, 1.979, 15.395], [7.913, 3.957, 11.396], [1.979, 3.957, 12.728], [1.979, 5.924, 14.078], [0.001, 5.935, 15.393], [3.926, 0.0, 11.439], [5.936, 0.0, 12.732], [5.935, 1.974, 14.068], [3.957, 1.979, 15.396], [3.958, 3.957, 11.396], [5.935, 3.957, 12.735], [5.935, 5.94, 14.068], [3.956, 5.935, 15.395], [0.027, -0.001, 16.775], [1.977, -0.001, 18.183], [1.978, 1.95, 19.583], [0.006, 1.973, 21.026], [0.001, 0.008, 22.467], [1.984, 0.006, 23.886], [2.007, 1.978, 25.325], [0.005, 1.973, 26.73], [-0.004, 3.958, 16.759], [1.977, 3.958, 18.185], [1.975, 5.964, 19.588], [0.006, 5.941, 21.04], [0.005, 3.949, 22.459], [1.984, 3.951, 23.886], [1.979, 5.936, 25.3], [0.005, 5.942, 26.73], [3.93, -0.001, 16.778], [5.937, -0.001, 18.186], [5.936, 1.976, 19.61], [3.951, 1.973, 21.023], [3.956, 0.001, 22.455], [5.93, 0.006, 23.886], [5.907, 1.974, 25.332], [3.952, 1.973, 26.729], [3.961, 3.958, 16.762], [5.937, 3.958, 18.193], [5.938, 5.938, 19.616], [3.951, 5.941, 21.026], [3.952, 3.956, 22.447], [5.93, 3.951, 23.885], [5.935, 5.94, 25.307], [3.952, 5.941, 26.73], [0.028, 0.001, 28.172], [1.985, 0.005, 29.563], [1.979, 1.951, 30.97], [0.0, 1.978, 32.409], [0.002, 3.956, 28.144], [1.985, 3.951, 29.561], [1.987, 5.962, 30.957], [0.0, 5.936, 32.393], [3.928, 0.029, 28.145], [5.929, 0.006, 29.561], [5.935, 1.983, 30.985], [3.957, 1.978, 32.411], [3.955, 3.928, 28.118], [5.929, 3.951, 29.553], [5.927, 5.931, 30.973], [3.956, 5.936, 32.409]]}, "run_times": ["r²SCAN+rVV10 relaxation of a strained layer in VASP, 2 runs (32 atoms): 936 to 2,419 s each on 16 vCPUs (AMD EPYC).", "r²SCAN and HSE06 levels of a strained layer in VASP, 2 runs (32 atoms): 510 to 2,617 s each on 16 vCPUs (AMD EPYC, Intel Xeon).", "r²SCAN levels of a strained layer, without and with spin–orbit coupling, in VASP, 2 runs (32 atoms): 248 to 1,389 s each on 16 vCPUs (Intel Xeon).", "r²SCAN relaxation of the superlattice in VASP (96 atoms): 1,022 s on 60 vCPUs (Intel Xeon)."]}